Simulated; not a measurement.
{"formula": "Na3Er2SbTe6", "space_group": "C2/m", "property": "electric field gradients and quadrupole couplings", "method": {"name": "r²SCAN+rVV10", "program": "our DFT code", "known_error": "In our tests on 74 crystals, 83 quadrupole couplings of various elements lay typically 10% from the measured ones, and within 25% four times in five, though small ones can be far off."}, "notes": ["The gradients are for atoms at rest. Vzz is the tensor's principal value of largest size. A coupling is the size of eQVzz/h, for the isotope's tabulated quadrupole moment Q (Stone, IAEA, INDC(NDS)-0833, 2021). A site's number counts its element's sites in the structure's order.", "Spin–orbit coupling is left out, which can move the gradients at and beside Sb and Te. In our tests it moved some heavy elements' by next to nothing, and Bi's in Bi₂Se₃ by over half.", "Any hyperfine field from the 4f moments of Er is left out.", "The remaining notes are on the crystal's structure and ground state.", "Er is calculated as trivalent, with its 4f electrons held in the core, so their moment and levels are left out. Its PAW file is pslibrary's, regenerated with an added f projector that was set by agreement with VASP.", "The gap in r²SCAN+rVV10 is usually too narrow, but the 4f levels that are left out, above all Pr's and Tb's, can really lie inside a wide gap, and make the real one narrower still.", "With spin–orbit coupling a gap in r²SCAN+rVV10 is usually too narrow, so it needn't be nearer the real one than the gap without.", "The ground state's values with spin–orbit coupling are our DFT code's without it, plus the changes that VASP finds in r²SCAN, since our DFT code can't add it with our PAW files that hold 4f electrons in the core."], "caution": "The crystal's structure or ground state is in some doubt; see the notes after the results.", "values": {"sites": {"Na1": {"Vzz_1e21_V_per_m2": 0.154, "asymmetry": 0.75, "isotope": "23Na", "quadrupole_coupling_size_MHz": 0.386, "highest_NQR_line_MHz": 0.21}, "Na2": {"Vzz_1e21_V_per_m2": -0.106, "asymmetry": 0.4, "isotope": "23Na", "quadrupole_coupling_size_MHz": 0.266, "highest_NQR_line_MHz": 0.136}, "Er": {"Vzz_1e21_V_per_m2": null}, "Sb": {"Vzz_1e21_V_per_m2": -3.26, "asymmetry": 0.02, "Vzz_axis": "at 56° to its shortest bond (to Te)", "isotope": "121Sb", "quadrupole_coupling_size_MHz": 42.8, "highest_NQR_line_MHz": 12.8}, "Te1": {"Vzz_1e21_V_per_m2": 22.1, "asymmetry": 0.06}, "Te2": {"Vzz_1e21_V_per_m2": 22.1, "asymmetry": 0.04}}}, "structure": {"cell": {"a": 7.586, "b": 13.136, "c": 7.827, "beta": 108.83}, "sites": [["Na", "2a", 0, 0, 0], ["Na", "4g", 0, 0.3371, 0], ["Er", "4h", 0, 0.1671, 0.5], ["Sb", "2d", 0, 0.5, 0.5], ["Te", "4i", 0.2429, 0, 0.7312], ["Te", "8j", 0.2446, 0.3332, 0.7329]], "relaxed_in": "r²SCAN+rVV10", "starting_structure": "a calculated one from the Alexandria database"}, "ground_state": {"method": "r²SCAN+rVV10", "program": "our DFT code", "energy_above_hull_meV_per_atom": 4, "magnetic_order_without_4f_moments": "none"}, "notes_on_the_results": {"notes": ["In 10²¹ V/m², Vzz comes out as +0.57 (asymmetry 0.26) at Er. That isn't given as a value, since the 4f electrons are frozen as a round shell, which leaves out their own gradient.", "By Löwdin's projections, Sb's p orbital along the axis of Vzz holds 0.88 electrons, and the two across it 0.84 each on average. These counts move charge from anions to cations, so they compare only between sites with like neighbours, and to about 0.03 electron. In our tests an imbalance of under 0.2 electron followed the gradient poorly.", "The remaining notes are on the crystal's structure and ground state.", "The ground state's band edges weren't searched for again with spin–orbit coupling, so its gap with that may be too wide."]}, "run_times": {"this_property": ["Our DFT code, r²SCAN+rVV10 single point with electric field gradients (12 atoms, 96 k-points): 10 s on 16 vCPUs (AMD EPYC).", "Our DFT code, r²SCAN+rVV10 single point (12 atoms, 96 k-points): 22 s on 16 vCPUs (Intel Xeon).", "Together these used 8.5 vCPU-minutes."]}}